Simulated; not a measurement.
{"formula": "Y3Ag3SnS8", "space_group": "R-3m", "property": "Seebeck coefficient against doping and temperature", "of": {"carriers": "holes"}, "method": {"name": "Boltzmann equation at a constant relaxation time, on r²SCAN's bands with spin–orbit coupling", "program": "The DFT code and BoltzTraP2 26.3.1", "known_error": "In our tests on 18 doped crystals with gaps under 1 eV in r²SCAN, it missed 76 measured coefficients by 24 μV/K in the median, and nine in ten by under 100."}, "notes": ["BoltzTraP2 interpolated the bands from 250 k-points that symmetry leaves distinct, and misses further points near the edges by about 1 meV.", "The undoped values hang on the gap, and the coefficient above all on the assumption that electrons and holes have the same relaxation time. At 300 K they hold only for a perfect crystal, since a real one's defects can outnumber so few carriers.", "Each mass is that of one parabolic band with as many holes and the same conductivity or Seebeck coefficient. Those are of the holes alone, and count the undoped crystal's own among them.", "The values without an axis are for grains of all orientations side by side.", "While one sign of carrier conducts, the coefficient depends on how the relaxation time changes with energy, and not on its length. The second set of values has scattering in proportion to the density of states, which in doped crystals missed measurements by more, nearly always falling short, and sometimes had the wrong sign.", "The highest power factor is sought among the dopings of 10¹⁷ to 10²¹ per cm³ that give the coefficient the carriers' own sign, and leave the Fermi level within 0.5 eV of the gap.", "Doping only moves the Fermi level in the static crystal's bands, which is crude at 10²¹ per cm³. Phonon drag and polarons are left out, and whether the crystal can be so doped or so heated isn't calculated.", "The remaining notes are on the crystal's structure and ground state.", "r²SCAN puts Cu's and Ag's filled d levels too high, so such a compound's gap is typically 0.6 to 1.1 eV too narrow, and can close."], "caution": "Some of these results are doubtful; see the notes after them.", "structure": {"cell": {"a": 7.89, "c": 18.86}, "sites": [["Ag", "9d", 0.5, 0, 0.5], ["Y", "9e", 0.5, 0, 0], ["Sn", "3a", 0, 0, 0], ["S", "6c", 0, 0, 0.2554], ["S", "18h", 0.1564, 0.8436, 0.0779]], "relaxed_in": "r²SCAN", "starting_structure": "a calculated one from the Alexandria database"}, "values": {"net_doping_per_cm3": [1e+18, 1e+19, 1e+20, 1e+21], "seebeck_coefficient_microvolt_per_K": {"300 K": [592, 395, 207, 46], "600 K": [138, 444, 276, 99], "900 K": [-22, 130, 308, 141]}, "seebeck_coefficient_with_scattering_by_density_of_states_microvolt_per_K": {"300 K": [524, 330, 162, 30], "600 K": [-255, 312, 239, 56], "900 K": [-238, -173, 216, 83]}, "seebeck_coefficient_by_axis_microvolt_per_K": {"a": {"300 K": [593, 396, 208, 47], "600 K": [8, 431, 277, 101], "900 K": [-116, 30, 303, 144]}, "c": {"300 K": [590, 393, 205, 45], "600 K": [540, 466, 273, 95], "900 K": [431, 437, 317, 135]}}, "conductivity_over_relaxation_time_1e18_per_ohm_m_s": {"300 K": [0.042, 0.42, 4.2, 36], "600 K": [0.12, 0.4, 3.8, 34], "900 K": [0.9, 0.92, 3.5, 30]}, "conductivity_over_relaxation_time_by_axis_1e18_per_ohm_m_s": {"a": {"300 K": [0.039, 0.39, 3.8, 33], "600 K": [0.14, 0.38, 3.5, 31], "900 K": [1.1, 1.0, 3.3, 28]}, "c": {"300 K": [0.05, 0.5, 4.9, 41], "600 K": [0.09, 0.46, 4.4, 38], "900 K": [0.47, 0.67, 3.9, 33]}}, "undoped_seebeck_coefficient_microvolt_per_K": {"300 K": -96, "600 K": -48, "900 K": -39}, "undoped_seebeck_coefficient_with_scattering_by_density_of_states_microvolt_per_K": {"300 K": -628, "600 K": -329, "900 K": -242}, "undoped_seebeck_coefficient_by_axis_microvolt_per_K": {"a": {"300 K": -288, "600 K": -168, "900 K": -131}, "c": {"300 K": 689, "600 K": 500, "900 K": 428}}, "undoped_conductivity_over_relaxation_time_1e18_per_ohm_m_s": {"300 K": 0.0006, "600 K": 0.12, "900 K": 0.91}, "undoped_conductivity_over_relaxation_time_by_axis_1e18_per_ohm_m_s": {"a": {"300 K": 0.00072, "600 K": 0.15, "900 K": 1.1}, "c": {"300 K": 0.00035, "600 K": 0.066, "900 K": 0.45}}, "undoped_carriers_of_each_sign_per_cm3": {"300 K": 5600000000000000.0, "600 K": 1.3e+18, "900 K": 1e+19}, "fermi_level_below_the_valence_band_top_eV": {"300 K": [-0.11, -0.05, 0.02, 0.17], "600 K": [-0.25, -0.16, -0.03, 0.16], "900 K": [-0.28, -0.25, -0.1, 0.12]}, "conductivity_mass_in_electron_masses": {"300 K": [0.66, 0.67, 0.68, 0.79], "600 K": [0.73, 0.73, 0.74, 0.84], "900 K": [0.82, 0.82, 0.83, 0.94]}, "seebeck_mass_in_electron_masses": {"300 K": [2.1, 2.2, 2.2, 1.5], "600 K": [2.0, 2.0, 1.9, 1.8], "900 K": [1.9, 1.9, 1.9, 1.9]}, "highest_power_factor_over_relaxation_time_1e10_W_per_m_K2_s": {"300 K": 19, "600 K": 39, "900 K": 60}, "doping_at_that_power_factor_per_cm3": {"300 K": 2e+20, "600 K": 4e+20, "900 K": 8e+20}, "seebeck_coefficient_at_that_power_factor_microvolt_per_K": {"300 K": 154, "600 K": 166, "900 K": 159}, "gap_of_these_bands_eV": 0.44}, "ground_state": {"method": "r²SCAN", "program": "dft", "energy_above_hull_meV_per_atom": 43, "magnetic_order": "none"}, "notes_on_the_results": {"notes": ["The undoped crystal's own electrons and holes change the coefficient by 10 μV/K or more up to 10¹⁹ per cm³ at 600 K and up to 10²⁰ at 900 K, and the second set's often at heavier doping and lower temperature too. Those values, of which some even have their sign reversed, hang on the gap, and on giving electrons and holes the same relaxation time. r²SCAN usually makes a gap too narrow. HSE06 gives these bands a gap of 1.05 eV.", "The bands have a gap of 0.44 eV, against a gap of 0.44 eV without spin–orbit coupling.", "Within 0.3 eV of their top, the valence bands have maxima at the zone-boundary point k = (0.5, 0, 0.5) (3 valleys), at the zone-boundary point k = (0.5, 0, 0.5) (3 valleys, 0.21 eV lower) and at the zone-boundary point k = (0, 0, 1.5) (one valley, shared by 2 bands, 0.22 eV lower). Here k is in the reciprocal axes of the conventional cell. Valleys with a barrier of under 15 meV between them count as one."]}, "run_times": {"this_property": ["r²SCAN+SOC single point with band energies, 3 runs (15 atoms, 4×4×4 k-mesh): from 24 s (bands at 19 k-points) to 92 s (bands at 161 k-points) on 16 vCPUs (Intel Xeon), summing to 3.2 min.", "BoltzTraP2, band interpolation and Boltzmann transport (15 atoms, 8 bands, 250 irreducible k-points): 3 s on 4 vCPUs (Intel Xeon).", "BoltzTraP2, band interpolation and search for valleys (15 atoms, 8 bands, 250 irreducible k-points): 2 s on 4 vCPUs (Intel Xeon).", "Together these used 52 vCPU-minutes."]}}